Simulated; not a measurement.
{"formula": "ZrIn2Sb", "space_group": "P4mm", "property": "optical response and colour of a metal", "method": {"name": "r²SCAN", "program": "dft", "known_error": "In our tests on 21 metals, its reflectance near 633 nm missed the measured one by 4 percentage points in the median, but by 19 to 28 in copper, TiN and AuAl₂, and in an earlier test by 38 in VN."}, "notes": ["The spectrum is that of independent particles, without local fields or spin–orbit coupling. The free electrons' damping isn't calculated, but taken as 0.1 eV. The transitions between bands are smeared by 0.1 eV, and their lifetimes, which would smooth peaks and dips, are left out.", "A reflectance is a flat surface's at normal incidence, and the colour is that of its mirror reflection in daylight. They and ε are means over polarisations. The film is free-standing and has that mean ε, and the sunlight is AM1.5G. The sphere is far smaller than the wavelength, and a value for a range is a mean over photon energy.", "The lowest plasmon is taken as the first energy at which ε₁ rises through zero with an ε₂ under 2, or under 5 if that zero is sharp. The strongest peak of energy loss can lie far higher. Over 8 eV ε₁ often grazes zero, so the plasmon can be many eV wide, and another zero could have counted. Its energy hasn't been tested against measurement."], "structure": {"cell": {"a": 3.897, "c": 6.259}, "sites": [["Zr", "1a", 0, 0, 0], ["In", "1a", 0, 0, 0.4965], ["In", "1b", 0.5, 0.5, 0.7291], ["Sb", "1b", 0.5, 0.5, 0.2079]], "relaxed_in": "r²SCAN", "starting_structure": "a calculated one from the Alexandria database"}, "values": {"unscreened_plasma_energy_of_free_electrons_eV": 4.46, "least_unscreened_plasma_energy_over_polarisations_eV": 4.29, "polarisation_of_plasmon_and_onset": "along c", "lowest_plasmon_eV": 13.82, "interband_onset_eV": null, "reflectance_percent": {"450 nm": 57, "550 nm": 61, "633 nm": 63, "650 nm": 63}, "permittivity_at_633_nm": {"ε1": -5.8, "ε2": 29}, "interband_ε2": {"0.5 eV": 72, "0.75 eV": 65, "1 eV": 45, "1.25 eV": 47, "1.5 eV": 40, "2 eV": 28, "3 eV": 18, "5 eV": 7.2}, "plasmonic_quality_−ε1/ε2_at_633_nm": 0.2, "colour_CIELAB": {"L*": 82, "a*": 2, "b*": 3, "C*": 4}, "sunlight_absorbed_by_an_opaque_piece_percent": 36, "daylight_through_a_10_nm_film_percent": 18, "width_of_hyperbolic_range_eV": 0.0, "absorption_of_a_small_sphere_in_water_um2_per_um3": {"400 to 700 nm": 12, "700 to 1350 nm": 3.6}, "mean_interband_ε2_from_800_to_2500_nm": 53}, "ground_state": {"method": "r²SCAN", "program": "dft", "energy_above_hull_meV_per_atom": 113, "magnetic_order": "none"}, "notes_on_the_results": {"notes": ["The free electrons' plasma energy is 4.46 eV (4.3 across c and 4.8 along c). The plasmon is given for light polarised along c, where the crystal conducts best. That polarisation's ε₁ first rises through zero at 0.48 eV, but with an ε₂ of 83 that is too damped to count as a plasmon. The lowest zero that is sharp, or has little loss, is the plasmon at 13.82 eV.", "Up to 8 eV, the mean ε₂ of the transitions between bands has a local peak of 74 at 0.6 eV. For light polarised along c, the ε₂ of the transitions between bands is already over 1 at 0.3 eV, the lowest energy that is looked at, so no onset is given. A clear window, in which it stays under 1 just above the plasmon, is looked for only where the plasmon lies under 5 eV.", "At 633 nm, depending on the polarisation, it reflects 62% across c and 67% along c, a contrast of 5 points.", "The absorption of a small sphere of it in water has no strong, clear peak between 0.5 and 5 eV, but rises to 59 μm² per μm³ by 5 eV. The sphere's plasmon needs ε₁ near −3.5 and a small ε₂.", "From 0.48 eV to 1.15 eV, ε₁ is negative for one polarisation and positive for another, and that is the widest of several such stretches. But to count as hyperbolic it has to be larger in size than ε₂ in both, and no such range is 0.05 eV wide. Within that stretch it comes nearest at 1.00 eV, where ε is −9.7 + 37i across c and 17 + 69i along c."]}, "run_times": {"this_property": ["r²SCAN single point with independent-particle optics (4 atoms, 640 k-points, 320-point k-mesh for the optics, 61 bands, k·p interpolation between the k-points): 64 s on 4 vCPUs (Intel Xeon)."]}}